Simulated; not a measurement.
{"subject": "Segregation of Ru in place of Ni to the Σ9 (221)[1-10] symmetric tilt boundary of NiAl (CsCl type)", "series": ["Guests in place of Ni at the Σ9 (221)[1-10] symmetric tilt boundary of NiAl (CsCl type), in which the guest changes", "Ru in place of Ni at the grain boundaries of NiAl (CsCl type), in which the boundary changes"], "method": "Plane-wave PAW r²SCAN, at a cutoff of 480 eV, with no spin–orbit coupling, zero-point energy or entropy. The periodic cell has 168 sites and one guest for every 0.74 nm² of the boundary, 8.6 Å from its images. Its size is fixed, and its second boundary, whose atoms are held, is 13.9 Å away. The learned potential PET-MAD proposed forms at the boundary from 48 starts. r²SCAN relaxed 6 of those forms, mostly the likeliest to be lowest. The perfect crystal, in a cell of 128 sites, was searched likewise. Throughout, the perfect crystal included, the guest replaces one Ni atom. It may prefer another sort of site, which isn't compared here. A guest beside a vacancy wasn't tried, and a large one may lie lower there. Relaxations ran to 0.015 eV/Å, looser than the program's default, on 5 k-points with a Gaussian smearing of 0.25 eV. Each energy is a single point on 30 k-points, at a smearing of 0.15 eV, with a search for lower electronic states, extrapolated to no smearing. In those the program solves a few k-points and interpolates to the rest, which isn't its default, and the search's trials take a coarser mesh. The other cells' meshes are about as dense. The other methods are such single points on r²SCAN's lowest structures, scaled to their own volume of NiAl: PBEsol (360 eV, lengths × 0.9993) and RPBE (360 eV, lengths × 1.0186). Neighbours are an element's atoms up to 1.25 times as far as its nearest. A segregation energy is a form's energy less that of the guest's lowest form in the perfect crystal, so a negative one means that the boundary binds it. Whether the guest would dissolve or precipitate isn't tested.", "known_errors": "In our tests on 6 cases in conducting compounds, twice the area moved the lowest segregation energy by 0.03 eV on average (3% of the mean size, and at most 0.05 eV), and the change in the work of separation by 0.02 eV on average (2% of the mean size, and at most 0.03 eV). Harder searches on other potentials found a form over 0.05 eV lower, in the bulk or at the boundary, in 1 of 20 random cases, and on the faces in 1 of 20. The wider cells were of NiAl, RuAl and TiN, the searches were in those, ZrN and TaN, and neither had a silicide or an antisite.", "lab_check": "Too few measurements could be compared to pass or fail our segregation energies in conducting compounds. Against the only one, a loosely measured free energy in NiAl, r²SCAN bound the guest too strongly, by 438% of the measured size.", "clean_boundary": {"method": "r²SCAN", "crystal": "CsCl type", "sigma": 9, "disorientation_deg": 38.94, "energy_J_m2": 1.198, "excess_volume_A": 0.5, "roomiest_hole_radius_A": 2.11, "roomiest_hole_radius_in_the_bulk_A": 1.6, "repeat_in_coincidence_cells": 1, "found_by": "A search of 5,180 trials on interatomic potentials, ranked by the learned PET-MAD, varied the grains' slide, the boundary's number of atoms and its repeat, at the crystal's composition. r²SCAN relaxed the lowest candidates, and this is the lowest of those that ended soundly, or the simplest that ties with it. Another form lies within 3% of its energy."}, "in_the_perfect_crystal": [{"form": "in place of Ni", "r²SCAN": {"site_without_the_guest": {"neighbours": "8 Al at a mean 2.48 Å and 6 Ni at a mean 2.86 Å", "Voronoi_volume_A3": 11.7}, "guest_to_neighbours_A": {"Al": [2.51, 2.51, 2.51, 2.51, 2.51, 2.51, 2.52, 2.52], "Ni": [2.86, 2.86, 2.86, 2.86, 2.86, 2.86]}, "guest_Voronoi_volume_A3": 12.1, "largest_move_of_the_host_A": 0.03, "guest_Bader_charge_e": -3.12}}], "at_the_boundary": [{"form": "in place of Ni, 1.4 Å from the plane", "such_places_per_nm2": 4.06, "r²SCAN": {"site_without_the_guest": {"neighbours": "8 Al at a mean 2.53 Å and 4 Ni at a mean 2.68 Å", "Voronoi_volume_A3": 11.9}, "guest_to_neighbours_A": {"Al": [2.47, 2.47, 2.53, 2.53, 2.61, 2.62, 2.62, 2.62], "Ni": [2.7, 2.7, 2.79, 2.88, 3.1, 3.1]}, "guest_Voronoi_volume_A3": 12.5, "largest_move_of_the_host_A": 0.12, "guest_Bader_charge_e": -3.22, "segregation_energy_eV": 0.07}}, {"form": "in place of Ni, 1.6 Å from the plane (the roomiest site)", "such_places_per_nm2": 4.06, "r²SCAN": {"site_without_the_guest": {"neighbours": "8 Al at a mean 2.54 Å and 5 Ni at a mean 2.81 Å", "Voronoi_volume_A3": 12.2}, "guest_to_neighbours_A": {"Al": [2.45, 2.45, 2.5, 2.52, 2.53, 2.59, 2.75, 2.76], "Ni": [2.67, 2.67, 2.79, 2.97, 2.97]}, "guest_Voronoi_volume_A3": 12.6, "largest_move_of_the_host_A": 0.11, "guest_Bader_charge_e": -3.4, "segregation_energy_eV": 0.26}}, {"form": "in place of Ni, 2.7 Å from the plane", "such_places_per_nm2": 4.06, "r²SCAN": {"site_without_the_guest": {"neighbours": "7 Al at a mean 2.46 Å and 5 Ni at a mean 2.71 Å", "Voronoi_volume_A3": 11.7}, "guest_to_neighbours_A": {"Al": [2.44, 2.49, 2.49, 2.52, 2.52, 2.52, 2.52], "Ni": [2.59, 2.74, 2.79, 2.82, 2.83]}, "guest_Voronoi_volume_A3": 12.3, "largest_move_of_the_host_A": 0.09, "guest_Bader_charge_e": -3.19, "segregation_energy_eV": 0.34}}, {"form": "in place of Ni, 2.8 Å from the plane", "such_places_per_nm2": 4.06, "r²SCAN": {"site_without_the_guest": {"neighbours": "7 Al at a mean 2.47 Å and 5 Ni at a mean 2.72 Å", "Voronoi_volume_A3": 11.8}, "guest_to_neighbours_A": {"Al": [2.47, 2.48, 2.51, 2.51, 2.52, 2.52, 2.56], "Ni": [2.52, 2.79, 2.8, 2.83, 2.83]}, "guest_Voronoi_volume_A3": 12.4, "largest_move_of_the_host_A": 0.13, "guest_Bader_charge_e": -3.1, "segregation_energy_eV": 0.38}}, {"form": "in place of Ni, 1.3 Å from the plane", "such_places_per_nm2": 4.06, "r²SCAN": {"site_without_the_guest": {"neighbours": "7 Al at a mean 2.54 Å and 4 Ni at a mean 2.56 Å", "Voronoi_volume_A3": 12.0}, "guest_to_neighbours_A": {"Al": [2.41, 2.44, 2.57, 2.57, 2.62, 2.62, 2.7], "Ni": [2.52, 2.61, 2.68, 2.69]}, "guest_Voronoi_volume_A3": 12.6, "largest_move_of_the_host_A": 0.11, "guest_Bader_charge_e": -3.09, "segregation_energy_eV": 0.66}}, {"form": "in place of Ni, 1.4 Å from the plane (the tightest site)", "such_places_per_nm2": 4.06, "r²SCAN": {"site_without_the_guest": {"neighbours": "7 Al at a mean 2.55 Å and 5 Ni at a mean 2.57 Å", "Voronoi_volume_A3": 11.5}, "guest_to_neighbours_A": {"Al": [2.42, 2.42, 2.46, 2.6, 2.67, 2.67, 2.71], "Ni": [2.51, 2.55, 2.66, 2.67, 2.86]}, "guest_Voronoi_volume_A3": 12.2, "largest_move_of_the_host_A": 0.15, "guest_Bader_charge_e": -2.92, "segregation_energy_eV": 0.86}}], "lowest_form": {"segregation_energy_eV": {"r²SCAN": 0.07, "PBEsol": 0.07, "RPBE": 0.07}, "agreement": "The methods agree on the sign. In r²SCAN, PBEsol and RPBE the guest prefers the bulk. They span 0.00 eV, or 0% of the largest."}, "cohesion": {"method": "The cell is parted at a weak cut, though not the weakest, by 13 Å of vacuum, with a dipole correction, and relaxed. The change in the work of separation is the guest's energy on the faces less that in its lowest form at the boundary (Rice and Wang's measure), so a positive one strengthens it and a negative one embrittles it. This is ideal brittle parting, with no plasticity, and it matters only as far as the guest gathers there. r²SCAN relaxed 4 of the potential's forms on the faces.", "lab_check": "Too few measurements could be compared to pass or fail our changes to cohesion in conducting compounds. r²SCAN had the right sign for 0 of 2 guests that mechanical tests find to strengthen NiAl's boundaries, or for 2 of 2 with the guest left where the cut finds it. No other compound was checked.", "with_the_guest_in_its_lowest_form_on_or_just_under_either_face": {"form": "in place of Ni, 2.3 Å beneath the outermost plane of a face that ends in Al", "r²SCAN": {"site_without_the_guest": {"neighbours": "8 Al at a mean 2.49 Å and 6 Ni at a mean 2.83 Å", "Voronoi_volume_A3": 11.7}, "guest_to_neighbours_A": {"Al": [2.47, 2.49, 2.49, 2.5, 2.51, 2.54, 2.54, 2.63], "Ni": [2.82, 2.83, 2.84, 2.85, 2.85, 2.91]}, "guest_Voronoi_volume_A3": 12.1, "largest_move_of_the_host_A": 0.08, "guest_Bader_charge_e": -2.97, "change_in_work_function_eV": -0.01, "segregation_energy_eV": -0.06}, "change_in_work_of_separation_eV_per_guest": {"r²SCAN": -0.13, "PBEsol": -0.11, "RPBE": -0.08}, "at_this_coverage": {"r²SCAN": {"J_m2": -0.03, "percent_of_the_clean_work": -0.7}}, "agreement": "The methods agree on the sign. In r²SCAN, PBEsol and RPBE it lowers the work of this parting, which may not be the easiest. They span 0.05 eV, or 38% of the largest."}, "with_the_guest_left_where_that_cut_finds_it": {"form": "in place of Ni, 0.2 Å beyond the outermost plane of a face that ends in Ni", "r²SCAN": {"site_without_the_guest": {"neighbours": "4 Al at a mean 2.38 Å and 3 Ni at a mean 2.57 Å"}, "guest_to_neighbours_A": {"Al": [2.39, 2.47, 2.47, 2.5], "Ni": [2.58, 2.58, 2.79]}, "largest_move_of_the_host_A": 0.08, "guest_Bader_charge_e": -1.98, "change_in_work_function_eV": -0.07, "segregation_energy_eV": 0.52}, "change_in_work_of_separation_eV_per_guest": {"r²SCAN": 0.45, "PBEsol": 0.52, "RPBE": 0.5}, "at_this_coverage": {"r²SCAN": {"J_m2": 0.1, "percent_of_the_clean_work": 2.4}}, "agreement": "The methods agree on the sign. In r²SCAN, PBEsol and RPBE it raises the work of this parting, which isn't the easiest. They span 0.07 eV, or 13% of the largest."}}, "structure": {"about": "The lowest form at the boundary, relaxed in r²SCAN, in Å, from the guest outwards. The boundary is normal to z.", "cell": [[6.075, 6.075, 0.0], [-6.075, 6.075, 0.0], [0.0, 0.0, 27.729]], "atoms": "Ru 0.00 0.00 0.00; Al -2.06 1.08 0.84; Al 2.06 1.08 0.84; Al 0.00 -1.82 -1.76; Al 0.00 2.27 -1.13; Al -2.02 0.16 -1.65; Al 2.02 0.16 -1.65; Al 0.00 -2.27 1.30; Al 0.00 0.38 2.60; Ni -2.09 -1.70 -0.20; Ni 2.09 -1.70 -0.20; Ni 0.00 2.45 1.33; Ni 0.00 0.58 -2.83; Ni -1.98 -1.03 2.15; Ni 1.98 -1.03 2.15; Ni -4.05 0.02 -0.09; Ni 4.05 0.02 -0.09; Ni -2.04 1.81 3.10; Ni 2.04 1.81 3.10; Ni -2.03 2.17 -3.04; Ni 2.03 2.17 -3.04; Ni 0.00 -1.63 4.00; Ni -2.01 -3.71 1.29; Ni 2.01 -3.71 1.29; Ni 0.00 4.46 -0.17; Ni 0.00 -1.49 -4.23; Al -2.01 -3.85 -1.16; Al 2.01 -3.85 -1.16; Al -2.04 3.86 1.33; Al 2.04 3.86 1.33; Al 0.00 3.09 3.63; Al -4.05 -1.80 -1.74; Al 4.06 -1.80 -1.74; Al -4.05 0.33 2.57; Al 4.05 0.33 2.57; Al -2.03 -0.03 -4.42; Al 2.03 -0.03 -4.42; Al 0.00 3.26 -3.67; Ni 0.00 -3.91 -3.02; Al -2.02 -0.28 4.50; Al 2.02 -0.28 4.50; Ni -4.04 0.55 -2.84; Ni 4.04 0.55 -2.84; Al -2.02 -2.79 -3.67; Al 2.03 -2.79 -3.67; Al -2.01 -2.98 3.57; Al 2.01 -2.98 3.57; Ni 0.00 1.06 4.98; Al 0.00 -5.09 0.83; Ni 0.00 1.22 -5.14; Ni 0.00 -4.30 3.08; Ni 0.00 4.99 2.21; Ni -4.03 -1.64 3.98; Ni 4.03 -1.64 3.98; Ni -4.06 -1.50 -4.23; Ni 4.06 -1.50 -4.23; Al 0.00 -5.94 -1.70; Al -2.03 2.42 5.47; Al 2.03 2.42 5.47; Al -2.02 2.59 -5.54; Al 2.02 2.59 -5.54; Al 0.00 -0.98 6.40; Ni -4.05 1.06 4.95; Ni 4.05 1.06 4.96; Al 0.00 -3.48 -5.54; Al 0.00 -0.75 -6.53; Al 0.00 -3.66 5.46; Ni -4.05 1.24 -5.14; Ni 4.05 1.24 -5.14; Ni -2.03 -2.06 -6.01; Ni 2.03 -2.06 -6.01; Ni -2.02 -2.31 5.94; Ni 2.03 -2.31 5.94; Ni 0.00 3.76 5.99; Ni -2.02 0.38 6.91; Ni 2.02 0.38 6.91; Ni 0.00 4.01 -6.02; Ni -2.02 0.60 -6.95; Ni 2.02 0.60 -6.95; Al 0.00 5.79 4.51; Al 0.00 6.05 -4.44; Al 0.00 1.73 7.35; Al -4.05 -0.97 6.39; Al 4.05 -0.97 6.39; Al -4.05 -0.74 -6.52; Al 4.05 -0.74 -6.52; Al 0.00 1.96 -7.47; Ni 0.00 -2.78 -7.92; Ni 0.00 -3.03 7.85; Al -4.05 1.73 7.34; Al 4.05 1.73 7.34; Ni -2.02 3.05 7.86; Ni 2.03 3.05 7.86; Ni 0.00 -0.26 8.71; Al -4.05 1.96 -7.47; Al 4.05 1.96 -7.47; Al -2.02 -1.62 8.33; Al 2.03 -1.62 8.33; Al -2.02 -1.42 -8.40; Al 2.03 -1.42 -8.40; Ni -2.02 3.30 -7.91; Ni 2.02 3.30 -7.91; Ni 0.00 -5.47 -6.95; Ni 0.00 -0.06 -8.91; Ni 0.00 -5.70 6.91; Al 0.00 4.47 8.34; Ni -4.05 -0.25 8.71; Ni 4.05 -0.25 8.71; Al 0.00 4.66 -8.40; Al -2.02 1.28 -9.36; Al 2.03 1.28 -9.36; Al -2.02 1.00 9.44; Al 2.03 1.00 9.44; Ni -4.05 -0.06 -8.90; Ni 4.05 -0.06 -8.90; Ni 0.00 2.47 9.65; Ni 0.00 2.64 -9.87; Al 0.00 -2.30 10.19; Al 0.00 -2.08 -10.28; Ni -2.03 -3.61 9.65; Ni 2.03 -3.61 9.65; Al 0.00 -4.80 -9.36; Ni -2.02 -3.44 -9.87; Ni 2.03 -3.44 -9.87; Al 0.00 -5.07 9.43; Ni -2.02 -0.79 -10.78; Ni 2.03 -0.79 -10.78; Ni 0.00 0.39 11.03; Al -2.02 3.78 10.20; Al 2.03 3.78 10.20; Ni -2.02 -1.22 10.85; Ni 2.03 -1.22 10.85; Al -2.02 4.00 -10.27; Al 2.03 4.00 -10.27; Al 0.00 0.67 -11.31; Ni -4.05 0.39 11.03; Ni 4.05 0.39 11.03; Ni 0.00 4.86 10.85; Ni -2.02 2.07 -11.65; Ni 2.03 2.07 -11.65; Ni 0.00 5.28 -10.78; Al -4.05 0.66 -11.30; Al 4.05 0.66 -11.30; Ni 0.00 -4.01 -11.66; Al -2.02 0.82 12.18; Al 2.03 0.82 12.18; Al 0.00 2.76 12.14; Ni 0.00 -1.39 -12.57; Al -2.02 -3.31 12.14; Al 2.03 -3.31 12.14; Al 0.00 -1.29 12.73; Al 0.00 3.22 -12.56; Al -2.02 -2.86 -12.56; Al 2.03 -2.86 -12.56; Al -2.02 -0.01 -13.03; Al 2.03 -0.01 -13.03; Al 0.00 -5.25 12.18; Ni -4.05 -1.39 -12.57; Ni 4.05 -1.39 -12.57; Al -4.05 -1.29 12.73; Al 4.05 -1.29 12.73; Ni 0.00 0.94 13.76; Ni -2.02 2.60 13.70; Ni 2.03 2.60 13.70; Ni 0.00 -3.47 13.70; Al 0.00 6.07 -13.03; Ni -4.05 0.94 13.76; Ni 4.05 0.94 13.76"}, "run_times": ["relaxations with the learned potential PET-MAD, which propose the guest's sites, 3 runs (128 to 168 atoms): 56 to 367 s each on 16 vCPUs (AMD EPYC, Intel Xeon).", "r²SCAN relaxation, 10 runs (128 to 168 atoms): 86 to 239 s each on 8 vCPUs (AMD EPYC, Intel Xeon).", "r²SCAN single point, with a search for lower electronic states, in the DFT code (128 atoms): 30 s on one H200.", "r²SCAN single point, with a search for lower electronic states, in the DFT code, 9 runs (128 to 168 atoms): 396 to 1,321 s each on 16 vCPUs (AMD EPYC, Intel Xeon).", "PBEsol stresses of the perfect crystal, for its lattice, in the DFT code (2 atoms): 5 s on 16 vCPUs (AMD EPYC).", "PBEsol single point, with a search for lower electronic states, in the DFT code, 3 runs (128 to 168 atoms): 56 to 308 s each on 16 vCPUs (AMD EPYC, Intel Xeon).", "RPBE stresses of the perfect crystal, for its lattice, in the DFT code (2 atoms): 7 s on 16 vCPUs (AMD EPYC).", "RPBE single point, with a search for lower electronic states, in the DFT code, 3 runs (128 to 168 atoms): 70 to 416 s each on 16 vCPUs (AMD EPYC).", "PBEsol single point, with a search for lower electronic states, in the DFT code, 2 runs (168 atoms): 20 to 27 s each on one H200.", "RPBE single point, with a search for lower electronic states, in the DFT code (168 atoms): 24 s on one H200.", "r²SCAN relaxation (168 atoms): 17 s on one H200.", "r²SCAN relaxation, 5 runs (168 atoms): 232 to 620 s each on 16 vCPUs (AMD EPYC, Intel Xeon).", "r²SCAN single point, with a search for lower electronic states, in the DFT code, 3 runs (168 atoms): 75 to 87 s each on one H100.", "PBEsol single point, with a search for lower electronic states, in the DFT code, 2 runs (168 atoms): 28 to 29 s each on one H100.", "RPBE single point, with a search for lower electronic states, in the DFT code, 3 runs (168 atoms): 28 to 31 s each on one H100."]}